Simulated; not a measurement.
{"formula": "NaYbS2", "space_group": "R-3m", "property": "phonon-limited electrical resistivity", "method": {"name": "An attempt at harmonic phonons and their coupling to each spin's electrons by linear response in PBEsol, without spin–orbit coupling, and then at the Boltzmann equation with the spins held as they came out, whose result our own script scales to the converged plasma energies", "program": "dft"}, "notes": ["These numbers are for spins that are held in order, which can itself make directions differ. If the real crystal orders only below 300 K, or not at all, then at 300 K its current isn't polarised, and any disordered moments may scatter more than the phonons do.", "It's in PBEsol since we don't run r²SCAN's linear response on magnets.", "The remaining notes are on the crystal's structure and ground state.", "r²SCAN binds trivalent Yb too weakly, by about 0.6 eV for each Yb atom beyond its usual error, and divalent YbCl₂ by 0.4, in our tests against measurement. It also puts Yb's filled 4f levels too high, which narrows the gap of a compound of divalent Yb or closes it.", "r²SCAN can give a metal moments that are too large, or that the real one lacks, and can choose the wrong order."], "caution": "Some of these results are doubtful; see the notes after them.", "structure": {"cell": {"a": 3.95, "c": 19.53}, "sites": [["Na", "3a", 0, 0, 0], ["Yb", "3b", 0, 0, 0.5], ["S", "6c", 0, 0, 0.2415]], "relaxed_in": "r²SCAN", "starting_structure": "a measured one from the Crystallography Open Database"}, "values": {"resistivity_300K_microohm_cm": null}, "ground_state": {"method": "r²SCAN", "program": "dft", "energy_above_hull_meV_per_atom": 0, "magnetic_order": "antiferromagnetic"}, "notes_on_the_results": {"notes": ["No value is given. PBEsol loses or turns 42% of its moments, so the response would be of another state than the ground state's. Either state may be the real one.", "Its moments change by 21% with the smearing and k-points of the linear response, so they are too fragile for it. The run's numbers follow all the same. They may be far off.", "The DFT code relaxed the crystal again in PBEsol, starting from the ground state's magnetic order, where its volume is 2.3% smaller. The moments within its atoms' spheres are 39% below the ground state's. Linear response gave its harmonic phonons and their coupling to each spin's electrons, on a mesh that stands for a supercell 11 Å wide.", "With the spins held as they came out, the Boltzmann equation gives a perfect crystal 55.5 μΩ cm from phonons at 300 K, as the inverse of its mean conductivity. Its principal values are 31.7, 54.9 and 231. The mean free path, weighted by the current, is 6.74 nm.", "Carriers, in PBEsol: those of each spin have a plasma energy of 1.02 eV and 0.70 states per eV per atom, with λ = 0.10 and λ_tr = 0.10. λ_tr counts each collision by how much it turns the current.", "The two spins conduct alike along every direction, so the current isn't polarised.", "By Drude's formula, the resistivity is scaled from the plasma energies on the Fermi surface's mesh to the converged ones. On half as many points along each axis of that mesh, it differs by up to 20%. For any spin that carries much of the current, the full mesh's density of states is within 3% of the converged one. The phonons' own mesh wasn't refined. At q = (0, 0, 1.5), q = (0, 0.25, 0.5), q = (0.25, 0.13, 0.5), q = (0.25, 0.13, −1), q = (0.25, −0.12, 0) and q = (0.25, −0.13, 1.5) in the reciprocal axes of the cell that is given, where a distortion would double the magnetic cell, the phonons are merely interpolated, so an instability there could be missed.", "Magnons and disorder of the spins are left out. They add to the resistivity and mix the two spins' currents, the more so the nearer the ordering temperature is, which isn't calculated here. PBEsol treats the f electrons of Yb as ordinary band electrons, which is wrong where they are nearly localised. Semilocal functionals put Yb's filled 4f levels too high, which makes metals of some of its compounds that are really insulators, and this may be one. Spin–orbit coupling, which mixes the spins, is left out too, and may matter with Yb.", "The remaining notes are on the crystal's structure and ground state.", "Learned potentials relaxed some other structures of this formula and put them higher, and DFT didn't calculate them, so one may still be lower.", "With an open 4f shell on Yb, the crystal may really have a gap: in our tests r²SCAN left none in NaYbS₂, to which HSE06 gave 2.2 eV."], "on_the_method": {"known_error": "It leaves out magnons and disorder of the spins, and in our tests it gave 0.24 to 0.79 times the measured resistivities of seven magnets that are ordered at 300 K, and Fe's current a polarisation of 21%, against 77% measured in a film (arXiv:2412.20531), but no crystal in those tests has f electrons among its bands. Those runs had passed the checks that this one failed."}}, "run_times": {"this_property": ["PBEsol single point (16 atoms, 36 k-points, spin-polarised): 23 s on 4 vCPUs (Intel Xeon).", "PBEsol single point (16 atoms, 280 k-points, spin-polarised): 11 s on 16 vCPUs (AMD EPYC).", "PBEsol relaxation (16 atoms, 120 k-points, spin-polarised, 5 steps): 30 s on 16 vCPUs (Intel Xeon).", "PBEsol DFPT electron–phonon coupling with its ground state and Boltzmann resistivity (16 atoms, 108 k-points, 4-point q-mesh, 2,048-point fine k- and q-mesh, spin-polarised): 78 min on 60 vCPUs (Intel Xeon).", "Together these used 78 vCPU-hours."]}}